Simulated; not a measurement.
{"formula": "NbSb3(PO4)6", "space_group": "R3", "property": "Bader charges", "method": {"name": "r²SCAN, with Bader's analysis of the density", "program": "our DFT code", "known_error": "In our tests on over 100 crystals, our DFT code's and VASP's mean charges of an element differed by 0.01 e in the median, and by about 0.3 e at most, in perchlorates, where our DFT code's match a calculation with all the electrons."}, "notes": ["Sites are numbered by element in the order of the structure's list, and are given only where an element's atoms differ by 0.05 e or more.", "A Bader charge is not an oxidation state: in a salt it's usually smaller, and in an alloy it also counts how the atoms share the space.", "Our own script averages the atoms' charges, and gives any maximum of the density on a bond between two like atoms of a non-metal or metalloid to those atoms.", "The values leave out spin–orbit coupling.", "The remaining notes are on the crystal's structure and ground state.", "The gap in r²SCAN is typically 20 to 30% too narrow, by our tests."], "caution": "The crystal's structure or ground state is in some doubt; see the notes after the results.", "values": {"mean_charges_e": {"Nb": 3.01, "Sb": 2.94, "P": 3.9, "O": -1.47}, "charges_of_unlike_sites_e": {"Sb1": 3.27, "Sb2": 2.27, "Sb3": 3.29, "O1": -1.44, "O2": -1.46, "O3": -1.46, "O4": -1.52, "O5": -1.46, "O6": -1.47, "O7": -1.42, "O8": -1.52}, "mean_basin_volumes_Å3": {"Nb": 9.0, "Sb": 11.0, "P": 2.8, "O": 16.2}}, "structure": {"cell": {"a": 8.567, "c": 22.251}, "sites": [["Nb", "3a", 0, 0, -0.0034], ["Sb", "3a", 0, 0, 0.2117], ["Sb", "3a", 0, 0, 0.4958], ["Sb", "3a", 0, 0, 0.7151], ["P", "9b", -0.0296, 0.2532, 0.1082], ["P", "9b", 0.0528, 0.6769, 0.2747], ["O", "9b", -0.0568, 0.145, 0.0501], ["O", "9b", 0.0824, 0.8686, 0.2633], ["O", "9b", 0.0029, 0.1783, 0.7707], ["O", "9b", 0.0657, 0.8452, 0.5583], ["O", "9b", 0.2131, 0.4462, 0.8292], ["O", "9b", 0.1583, 0.7006, 0.3339], ["O", "9b", 0.1204, 0.6361, 0.6188], ["O", "9b", 0.1628, 0.3944, 0.1154]], "relaxed_in": "r²SCAN", "starting_structure": "a calculated one from the Materials Project"}, "ground_state": {"method": "r²SCAN", "program": "our DFT code", "energy_above_hull_meV_per_atom": 2, "magnetic_order": "none"}, "notes_on_the_results": {"notes": ["The basins leave out 5% of the cell, where the density is under 0.001 electrons per bohr³.", "The remaining notes are on the crystal's structure and ground state.", "The crystal's relaxation moved far from the starting structure."]}, "run_times": {"this_property": ["Our DFT code, r²SCAN single point with Bader charges (34 atoms, 98 k-points): 28 s on 16 vCPUs (AMD EPYC)."]}}